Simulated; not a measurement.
{"formula": "NiPd2Cu6", "space_group": "C2/m", "property": "relaxed structure and formation energy", "method": {"name": "r²SCAN", "program": "dft", "known_error": "On magnetic metals in our tests, it missed measured formation enthalpies by 0.08 eV per atom and volumes by 2% on average. Its competing phases and elements may have used any of our builds. Put on one zero, their energies agreed within 0.13 meV per atom in nine of ten, but about one magnetic run in fifty ended in another state."}, "notes": ["A learned potential took the relaxation's first steps, and DFT finished it. No distortion of lower symmetry was looked for, except any that an order of spins or orbitals brings, so the crystal may be unstable against one.", "The hull is built from a list of measured and predicted phases of these elements, in the same method. Most of those were relaxed by a learned potential and then loosely by DFT, which in a few left the potential's cell as it was.", "In our tests the cohesive energies of 22 transition metals missed by 0.4 eV per atom on average, and a compound carries its elements' errors in proportion.", "The states at the Fermi level are averaged over about 0.1 eV.", "A label such as Cu1 counts that element's sites, in the structure's order.", "The formation energy is relative to ferromagnetic fcc Ni, fcc Pd (ferromagnetic in r²SCAN, unlike the real metal; the moments lower that metal by about 10 meV per Pd atom) and fcc Cu.", "Our list of phases has no other structure of this formula, so none was compared.", "r²SCAN can give a metal moments that are too large, or that the real one lacks, and can choose the wrong order."], "structure": {"cell": {"a": 10.94, "b": 3.628, "c": 5.817, "beta": 108.38}, "sites": [["Ni", "2a", 0, 0, 0], ["Pd", "4i", 0.4429, 0, 0.6726], ["Cu", "4i", 0.1159, 0, 0.6763], ["Cu", "4i", 0.2236, 0, 0.3271], ["Cu", "4i", 0.3309, 0, 0.0014]], "relaxed_in": "r²SCAN", "before_relaxation": {"source": "a calculated one from the Alexandria database", "space_group": "C2/m", "cell": {"a": 11.033, "b": 3.697, "c": 5.878, "beta": 108.43}, "sites": [["Ni", "2a", 0, 0, 0], ["Pd", "4i", 0.4423, 0, 0.6715], ["Cu", "4i", 0.115, 0, 0.6758], ["Cu", "4i", 0.223, 0, 0.3262], ["Cu", "4i", 0.3317, 0, 0.0017]]}}, "values": {"formation_energy_eV_per_atom": -0.046, "energy_above_hull_meV_per_atom": 45, "cohesive_energy_eV_per_atom": 4.07, "band_gap_eV": 0.0, "states_at_fermi_level_per_eV_per_atom": 0.36, "unenhanced_sommerfeld_coefficient_mJ_per_K2_per_mol_of_atoms": 0.84, "density_g_per_cm3": 9.9, "volume_Å3_per_atom": 12.17, "magnetic_order": "antiferromagnetic", "kind_of_order_is_decided_in_this_method": true, "net_moment_μB_per_formula_unit": 0.0, "dimensions_of_bonding": 3, "is_polar": false, "nearest_neighbours_Å": {"Cu–Cu": 2.51, "Ni–Pd": 2.56}, "neighbours": {"Ni": "4 Pd at 2.56 Å and 8 Cu (4 at 2.58 and 4 at 2.59 Å) [cuboctahedron]", "Pd": "2 Ni at 2.56 Å, 9 Cu at 2.57 to 2.65 Å and 1 Pd at 2.68 Å [cuboctahedron]", "Cu1": "7 Cu at 2.51 to 2.71 Å, 1 Ni at 2.58 Å and 4 Pd (2 at 2.62 and 2 at 2.65 Å) [cuboctahedron]", "Cu2": "8 Cu at 2.52 to 2.65 Å, 3 Pd (2 at 2.57 and 1 at 2.60 Å) and 1 Ni at 2.58 Å [cuboctahedron]", "Cu3": "8 Cu at 2.51 to 2.56 Å, 2 Pd at 2.58 and 2.60 Å and 2 Ni at 2.59 Å [cuboctahedron]"}, "shortest_distances_of_other_pairs_Å": {"Ni–Ni": 3.63}, "lowest_mixture_of_other_formulas": [{"formula": "PdCu3", "space_group": "P4/mmm", "share_of_atoms": 0.889, "formation_energy_eV_per_atom": -0.102, "structure_is_from": "the Materials Project"}, {"formula": "Ni", "share_of_atoms": 0.111}], "energy_above_that_mixture_meV_per_atom": 45}, "run_times": {"relaxation_and_ground_state": ["The learned potential PET-OMat, first guess at the structure, which DFT may not use (9 atoms): 10 s on 4 vCPUs (AMD EPYC).", "r²SCAN single point, 3 runs (9 atoms): from 12 s (288 k-points, light settings) to 24 s (288 k-points, spin-polarised, light settings) on 4 vCPUs (AMD EPYC), summing to 53 s.", "r²SCAN single point, 6 runs (spin-polarised): from 16 s (18 atoms, 144 k-points, light settings) to 84 s (36 atoms, 72 k-points, light settings) on 16 vCPUs (AMD EPYC), summing to 3.8 min.", "r²SCAN relaxation, 3 runs (spin-polarised): from 24 s (9 atoms, 360 k-points, 6 steps) to 94 s (18 atoms, 486 k-points, 4 steps) on 16 vCPUs (AMD EPYC), summing to 2.5 min.", "r²SCAN single point, 2 runs (18 atoms, 144 k-points, spin-polarised, light settings): 45 to 63 s each on 16 vCPUs (AMD EPYC).", "r²SCAN single point with band energies, 2 runs (18 atoms, 486 k-points, bands at 153 k-points, spin-polarised): 61 to 93 s each on 16 vCPUs (AMD EPYC).", "Together these used 2.9 vCPU-hours."]}}